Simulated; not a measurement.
{"formula": "TiNiSn", "space_group": "Pnma", "property": "Mössbauer parameters", "of": {"nucleus": "119Sn"}, "method": {"name": "r²SCAN", "program": "dft", "known_error": "In our tests its isomer shifts missed 27 measured ones by 0.12 mm/s on average, and its splittings were typically a quarter off, and too large for tin(II)."}, "notes": ["The parameters are for atoms at rest. Velocities are for the γ ray of 23.87 keV. The splitting has the sign of eQVzz, for the excited level's tabulated quadrupole moment Q of −132 mb (Stone, IAEA, INDC(NDS)-0833, 2021).", "The isomer shift is against CaSnO₃ or SnO₂, from the density at the nucleus by a straight line that is fitted to the measured shifts of 27 sites. How well it ranks similar crystals hasn't been tested.", "Spin–orbit coupling is left out, which can move the gradients at and beside Sn. In our tests it moved some heavy elements' by next to nothing, and Bi's in Bi₂Se₃ by over half."], "caution": "The crystal's structure or ground state is in some doubt; see the notes after the results.", "structure": {"cell": {"a": 6.494, "b": 4.169, "c": 7.313}, "sites": [["Ti", "4c", 0.0045, 0.25, 0.2338], ["Ni", "4c", 0.1325, 0.25, 0.572], ["Sn", "4c", 0.2399, 0.25, 0.9085]], "relaxed_in": "r²SCAN", "starting_structure": "a guess, made by putting other elements into a known structure and scaling its cell"}, "values": {"sites": {"Sn": {"isomer_shift_mm_per_s": 1.56, "quadrupole_splitting_mm_per_s": 0.36, "Vzz_1e21_V_per_m2": -3.95, "asymmetry": 0.78, "Vzz_axis": "along b"}}}, "ground_state": {"method": "r²SCAN", "program": "dft", "energy_above_hull_meV_per_atom": 232, "magnetic_order": "none"}, "notes_on_the_results": {"notes": ["By Löwdin's projections, Sn's valence shell holds 1.42 s and 3.36 p electrons, of which the p orbital along the axis of Vzz holds 1.15 electrons, and the two across it 1.11 each on average. These counts move charge from anions to cations, so they compare only between sites with like neighbours, and to about 0.03 electron. In our tests an imbalance of under 0.2 electron followed the gradient poorly. In a few test crystals an s electron was worth about +3.6 mm/s of shift, and a p electron −0.4.", "The remaining notes are on the crystal's structure and ground state.", "Started from a learned potential's guess instead, DFT relaxes the crystal into another form, with space group P6_3/mmc and 15.87 Å³ per atom, which is 40 meV per atom lower.", "The crystal lies 232 meV per atom above another structure of this formula, one from the Materials Project in space group F-43m."]}, "run_times": {"this_property": ["r²SCAN single point with electric field gradients (12 atoms, 924 k-points): 31 s on 16 vCPUs (Intel Xeon).", "r²SCAN single point with electric field gradients (12 atoms, 450 k-points): 28 s on 4 vCPUs (AMD EPYC).", "r²SCAN single point (12 atoms, 450 k-points): 36 s on 4 vCPUs (AMD EPYC).", "Together these used 13 vCPU-minutes."]}}